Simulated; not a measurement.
{"formula": "Y3PtGa3", "space_group": "C2/m", "property": "optical response and colour of a metal", "method": {"name": "r²SCAN", "program": "dft", "known_error": "In our tests on 21 metals, its reflectance near 633 nm missed the measured one by 4 percentage points in the median, but by 19 to 28 in copper, TiN and AuAl₂, and in an earlier test by 38 in VN."}, "notes": ["The spectrum is that of independent particles, without local fields or spin–orbit coupling. The free electrons' damping isn't calculated, but taken as 0.1 eV. The transitions between bands are smeared by 0.1 eV, and their lifetimes, which would smooth peaks and dips, are left out.", "A reflectance is a flat surface's at normal incidence, and the colour is that of its mirror reflection in daylight. They and ε are means over polarisations. The film is free-standing and has that mean ε, and the sunlight is AM1.5G. The sphere is far smaller than the wavelength, and a value for a range is a mean over photon energy.", "The lowest plasmon is taken as the first energy at which ε₁ rises through zero with an ε₂ under 2, or under 5 if that zero is sharp. The strongest peak of energy loss can lie far higher. Over 8 eV ε₁ often grazes zero, so the plasmon can be many eV wide, and another zero could have counted. Its energy hasn't been tested against measurement."], "structure": {"cell": {"a": 10.664, "b": 4.321, "c": 14.245, "beta": 109.63}, "sites": [["Y", "4i", 0.0332, 0, 0.382], ["Y", "4i", 0.1049, 0, 0.9241], ["Y", "4i", 0.2393, 0, 0.2338], ["Pt", "4i", 0.2518, 0, 0.613], ["Ga", "4i", 0.3611, 0, 0.4628], ["Ga", "4i", 0.3915, 0, 0.9243], ["Ga", "4i", 0.4711, 0, 0.7705]], "relaxed_in": "r²SCAN", "starting_structure": "a calculated one from the Alexandria database"}, "values": {"unscreened_plasma_energy_of_free_electrons_eV": 2.69, "least_unscreened_plasma_energy_over_polarisations_eV": 1.78, "polarisation_of_plasmon_and_onset": "in the direction in which the crystal conducts best", "lowest_plasmon_eV": 13.56, "interband_onset_eV": null, "reflectance_percent": {"450 nm": 39, "550 nm": 46, "633 nm": 49, "650 nm": 50}, "permittivity_at_633_nm": {"ε1": -1.3, "ε2": 13}, "interband_ε2": {"0.5 eV": 44, "0.75 eV": 44, "1 eV": 37, "1.25 eV": 25, "1.5 eV": 21, "2 eV": 13, "3 eV": 9.2, "5 eV": 9.0}, "plasmonic_quality_−ε1/ε2_at_633_nm": 0.09, "colour_CIELAB": {"L*": 73, "a*": 0, "b*": 7, "C*": 7}, "sunlight_absorbed_by_an_opaque_piece_percent": 47, "daylight_through_a_10_nm_film_percent": 35, "width_of_hyperbolic_range_eV": 0.0, "absorption_of_a_small_sphere_in_water_um2_per_um3": {"400 to 700 nm": 21, "700 to 1350 nm": 6.5}, "mean_interband_ε2_from_800_to_2500_nm": 34}, "ground_state": {"method": "r²SCAN", "program": "dft", "energy_above_hull_meV_per_atom": 14, "magnetic_order": "none"}, "notes_on_the_results": {"notes": ["The free electrons' plasma energy is 2.69 eV (3.7 along b, 2.2 at 9° from a and 1.8 nearly perpendicular to the ab plane). The plasmon is given for light polarised in the direction in which the crystal conducts best. That polarisation's ε₁ first rises through zero at 2.04 eV, but with an ε₂ of 12 that is too damped to count as a plasmon. The lowest zero that is sharp, or has little loss, is the plasmon at 13.56 eV.", "For light polarised in the direction in which the crystal conducts best, the ε₂ of the transitions between bands is already over 1 at 0.3 eV, the lowest energy that is looked at, so no onset is given. A clear window, in which it stays under 1 just above the plasmon, is looked for only where the plasmon lies under 5 eV.", "At 633 nm, depending on the polarisation, the reflectance runs from 47 to 53%, a contrast of 6 points.", "The absorption of a small sphere of it in water has no strong, clear peak between 0.5 and 5 eV, but rises to 49 μm² per μm³ by 5 eV. The sphere's plasmon needs ε₁ near −3.5 and a small ε₂.", "From 0.3 eV, the lowest energy that is looked at, to 1.20 eV, ε₁ is negative for one polarisation and positive for another, and that is the widest of several such stretches. But to count as hyperbolic it has to be larger in size than ε₂ in both, and no such range is 0.05 eV wide. Within that stretch it comes nearest at 0.50 eV, where ε is −29 + 51i along b and 24 + 46i at 19° from c."]}, "run_times": {"this_property": ["r²SCAN single point with independent-particle optics (14 atoms, 225 k-points, 220 bands, k·p interpolation between the k-points): 84 s on 16 vCPUs (AMD EPYC)."]}}